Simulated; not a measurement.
{"formula": "SrHfO3", "space_group": "R-3c", "property": "electronic permittivity and Born charges", "method": {"name": "HSE06 perturbation theory, with the ions held, on the structure from r²SCAN", "program": "dft", "known_error": "In our tests of HSE06 on 19 crystals without moments, the electronic permittivity was typically 2% from the measured one, and at worst 35% too low."}, "notes": ["The indices and the reflectance, at normal incidence, hold well below the gap and above the vibrations, and the polarisability is by Clausius and Mossotti's relation. A single permittivity is a mean over directions, and the single index and the reflectance follow from the mean electronic permittivity. The principal indices are listed lowest first, and the birefringence is their spread.", "Tensors have x along a and y in the plane of a and b, and a Born tensor is that of the atom at its site's listed position, with a row for each direction of the field.", "The values leave out spin–orbit coupling.", "The remaining notes are on the crystal's structure and ground state.", "The gap in r²SCAN is typically 20 to 30% too narrow, by our tests."], "caution": "Some of these results are doubtful; see the notes after them.", "structure": {"cell": {"a": 5.8, "c": 14.106}, "sites": [["Sr", "6a", 0, 0, 0.25], ["Hf", "6b", 0, 0, 0], ["O", "18e", 0.4371, 0, 0.25]], "relaxed_in": "r²SCAN", "starting_structure": "a calculated one from the Open Quantum Materials Database"}, "values": {"electronic_permittivity": 3.88, "refractive_index": 1.97, "principal_refractive_indices": [1.954, 1.977, 1.977], "birefringence": 0.023, "reflectance_below_the_gap": 0.107, "electronic_polarisability_Å3_per_formula_unit": 8.01, "electronic_permittivity_tensor": [[3.91, 0, 0], [0, 3.91, 0], [0, 0, 3.82]], "born_charges_e": [{"site": "Sr", "mean": 2.5, "tensor": [[2.55, 0, 0], [0, 2.55, 0], [0, 0, 2.4]]}, {"site": "Hf", "mean": 5.55, "tensor": [[5.61, -0.32, 0], [0.32, 5.61, 0], [0, 0, 5.42]]}, {"site": "O", "mean": -2.68, "tensor": [[-1.95, 0, 0], [0, -3.5, -1.18], [0, -1.22, -2.61]]}]}, "ground_state": {"method": "r²SCAN", "program": "dft", "energy_above_hull_meV_per_atom": 0, "magnetic_order": "none"}, "notes_on_the_results": {"notes": ["The structure's stability wasn't tested in HSE06. In r²SCAN a vibration at Γ is imaginary, at 32i cm⁻¹."]}, "run_times": {"this_property": ["HSE06 single point (10 atoms, 16 k-points): 8 s on 16 vCPUs (Intel Xeon).", "HSE06 DFPT permittivity and Born charges with their ground state (10 atoms, 16 k-points, 32-point k-mesh for the field's response in a reduced basis, 256-point k-mesh for the sum of the electric susceptibility, 2×2×2 k-mesh for the exact exchange in that response): 4.9 min on 16 vCPUs (AMD EPYC).", "Together these used 81 vCPU-minutes."]}}